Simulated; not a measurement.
{"material": "Fm-3m Co(100) on P6/mmm YSi₂(10-10)", "family": "joints between two conductors", "design": {"substrate": "YSi2 P6/mmm", "film": "Co Fm-3m", "fit": 1}, "method": "One abrupt interface between two stoichiometric slabs in vacuum, at 0 K, with the film strained to the substrate. Indices are on the axes of each space group's standard setting. Each crystal was relaxed beforehand in r²SCAN+rVV10 in VASP. The learned potential PET-MAD ranked its faces and endings, and with D3 chose the arrangement, and but for magnetic metals and some other magnets set the film's thinning and inner displacements and each slab's far face, which DFT holds as they are. r²SCAN+rVV10 in our DFT code (PAW, 480 eV, dipole correction) relaxed up to 6 Å on each side of the interface, and the same atoms of each slab alone, for up to three pairs of endings. The values are those of the pair with the highest work of separation less the cost of its two cuts, which is the potential's less what the bare slabs gain in DFT.", "check_against_measurements": {"summary": "The works were compared with published values for 30 pairs. The 6 pairs of solid elements, whose values rest on estimated surface energies, were 0.27 J/m² off (root mean square), but the 24 of a metal on a carbide, nitride or boride, mostly measured as liquid drops and then raised by 28% (the median by which the solid metals' calculated surface energies exceed their liquids' measured surface tensions), were 1.3 J/m² too high on average, and their differences hardly beat predicting none (1.15 against 1.26 J/m²). The work functions of 41 faces, nearly all of elements, were 0.31 eV off, and 0.11 eV too low on average. Works between other compounds, and the distance, are unchecked. About a fifth of the library was added after this comparison: most of its magnets, ordered alloys and semimetals, every crystal of over 24 atoms, and those with Pr, Nd or a noble gas.", "properties": {"work of separation": {"bar": "missed, with an error in a change of 1.18 J/m², against a bar of 0.45 and 1.44 for predicting no change", "least_change_taken_as_resolved": "1.45 J/m²"}, "contact potential": {"bar": "missed, with an error in a change of 0.41 eV, against a bar of 0.30 and 0.82 for predicting no change", "least_change_taken_as_resolved": "0.45 eV"}}}, "warnings": ["Nothing tests how far the two crystals would react in time, or whether this interface could be grown. Other faces, endings or oxygen contents can give very different values."], "substrate": {"formula": "YSi2", "space_group": "P6/mmm", "lattice_lengths_A": [4.067, 4.067, 3.975], "face": "(10-10)", "cells_in_the_ending": 1, "outer_planes_before_relaxing": "Si, Y at 1.2 Å, Si at 2.3 Å", "on_the_relaxed_bare_face": "each element's outermost atom lies at a depth of 0.0 Å for Si and 1.1 Å for Y", "bare_work_function_eV": 4.57}, "film": {"formula": "Co", "space_group": "Fm-3m", "lattice_lengths_A": [3.502, 3.502, 3.502], "face": "(100)", "cells_in_the_ending": 1, "outer_planes_before_relaxing": "Co, Co at 1.8 Å", "note": "The lattice lengths are the unstrained crystal's, and the bare levels the strained film's.", "bare_work_function_eV": 4.39}, "fit": "5 cells of Co(100) on 2 of YSi₂(10-10), with [031] along [1-213], in 32.3 Å² and 59 atoms; the film is strained by +3.9% and +1.5% in the plane and −3.0% along its normal", "values": {"work_of_separation_J_per_m2": 3.37, "shortest_distance_across_A": 2.21, "contact_potential_eV": -0.19}, "standard_errors": {}, "definitions": {"work_of_separation_J_per_m2": "The energy to part the interface into two relaxed slabs, with the film still strained.", "shortest_distance_across_A": "The shortest distance between an atom of the substrate and one of the film.", "contact_potential_eV": "The film's work function less the substrate's, on the bare faces that join."}, "search": ["the learned potential PET-MAD, with D3's dispersion, relaxed 32 placings, and has a work of separation of 4.66 J/m² for this one", "YSi₂ ends, before relaxing and in one cell of its face, in Si, Y at 1.2 Å, Si at 2.3 Å", "the potential has no spin, and was given Ni in place of Co", "in the search, ferromagnetic Co kept its bulk's structure throughout"], "other_endings": [], "bonding": "shortest distance across 2.21 Å (Co–Si, the film's atom first); contacts within 1.17 times their covalent radii and 0.7 Å of both atoms' shortest: Co–Si 24.7 per nm² at 2.21–2.49 Å, Co–Y 6.2 per nm² at 2.90–2.91 Å", "structure": {"cell_A": [[3.975, 4.067, 0.0], [-3.975, 4.067, 0.0], [0.0, 0.0, 38.4]], "symbols": "Si Y Si Si Y Si Si Y Si Si Y Si Si Y Si Si Y Si Si Y Si Si Y Si Co Co Co Co Co Co Co Co Co Co Co Co Co Co Co Co Co Co Co Co Co Co Co Co Co Co Co Co Co Co Co Co Co Co Co", "substrate_atoms": 24, "positions_from_the_learned_potential_A": [[1.99, 4.06, 7.05], [0.0, 2.03, 8.13], [-1.99, 4.06, 9.32], [-1.99, 6.1, 10.52], [-0.0, 8.13, 11.73], [1.99, 2.03, 12.84], [1.99, 4.07, 14.01], [-0.0, 2.02, 15.17], [-1.98, 4.05, 16.36], [-1.82, 6.11, 17.54], [0.04, 0.33, 18.61], [-1.36, 6.38, 19.84], [-1.99, 4.06, 7.05], [0.0, 6.1, 8.13], [1.99, 4.06, 9.32], [1.99, 6.1, 10.52], [-0.0, 4.07, 11.73], [-1.99, 2.03, 12.84], [-1.99, 4.07, 14.01], [-0.0, 6.1, 15.11], [1.97, 4.06, 16.35], [1.78, 6.05, 17.56], [-0.07, 3.69, 18.64], [1.28, 5.8, 19.84], [-0.44, 4.87, 31.35], [0.36, 3.25, 29.65], [-0.44, 4.87, 27.96], [0.36, 3.25, 26.26], [-0.44, 4.87, 24.56], [0.36, 3.25, 22.86], [-0.44, 4.87, 21.16], [1.95, 4.06, 31.35], [-1.23, 6.5, 29.65], [1.95, 4.06, 27.96], [-1.23, 6.5, 26.26], [1.95, 4.06, 24.56], [-1.23, 6.5, 22.86], [1.95, 4.06, 21.16], [-1.23, 2.43, 31.35], [-0.44, 0.81, 29.65], [-1.23, 2.43, 27.96], [-0.44, 0.81, 26.26], [-1.23, 2.43, 24.56], [-0.44, 0.81, 22.86], [-1.23, 2.43, 21.16], [1.15, 1.62, 31.35], [-2.03, 4.06, 29.65], [1.15, 1.62, 27.96], [-2.03, 4.06, 26.26], [1.15, 1.62, 24.56], [-2.03, 4.06, 22.86], [1.15, 1.62, 21.16], [0.36, 7.31, 31.35], [1.15, 5.69, 29.65], [0.36, 7.31, 27.96], [1.15, 5.69, 26.26], [0.36, 7.31, 24.56], [1.15, 5.69, 22.86], [0.36, 7.31, 21.16]], "relaxed_positions_A": [[1.99, 4.06, 7.05], [0.0, 2.03, 8.13], [-1.99, 4.06, 9.32], [-1.99, 6.1, 10.52], [-0.0, 8.13, 11.73], [1.99, 2.03, 12.84], [1.99, 4.07, 14.01], [-0.0, 2.03, 15.15], [-1.99, 4.05, 16.34], [-1.83, 6.1, 17.49], [0.03, 0.28, 18.58], [-1.41, 6.3, 19.81], [-1.99, 4.06, 7.05], [0.0, 6.1, 8.13], [1.99, 4.06, 9.32], [1.99, 6.1, 10.52], [-0.0, 4.07, 11.73], [-1.99, 2.03, 12.84], [-1.99, 4.07, 14.01], [-0.0, 6.1, 15.1], [1.98, 4.06, 16.33], [1.8, 6.08, 17.51], [-0.05, 3.75, 18.58], [1.34, 5.88, 19.82], [-0.44, 4.87, 31.32], [0.36, 3.25, 29.62], [-0.44, 4.87, 27.93], [0.36, 3.25, 26.23], [-0.44, 4.88, 24.54], [0.41, 3.28, 22.88], [-0.43, 4.86, 21.24], [1.95, 4.06, 31.32], [-1.23, 6.5, 29.62], [1.95, 4.06, 27.93], [-1.23, 6.5, 26.23], [1.95, 4.06, 24.57], [-1.24, 6.51, 22.86], [1.95, 4.06, 21.13], [-1.23, 2.43, 31.32], [-0.44, 0.81, 29.62], [-1.23, 2.43, 27.93], [-0.44, 0.81, 26.23], [-1.23, 2.44, 24.54], [-0.49, 0.77, 22.88], [-1.12, 2.5, 21.26], [1.15, 1.62, 31.32], [-2.03, 4.06, 29.62], [1.15, 1.62, 27.93], [-2.03, 4.06, 26.23], [1.15, 1.62, 24.54], [-2.03, 4.06, 22.87], [1.04, 1.56, 21.26], [0.36, 7.31, 31.32], [1.15, 5.69, 29.62], [0.36, 7.31, 27.93], [1.15, 5.69, 26.23], [0.36, 7.31, 24.54], [1.16, 5.67, 22.86], [0.35, 7.33, 21.24]], "largest_force_eV_per_A": 0.054}, "run_times": ["structure search with the learned potential PET-MAD and D3 (59 atoms): 118 s on 16 vCPUs (AMD EPYC).", "r²SCAN+rVV10 relaxation of a slab in our DFT code, 3 runs (24 to 59 atoms): 50 to 308 s each on 16 vCPUs (Intel Xeon).", "r²SCAN+rVV10 single point of a slab in our DFT code, 3 runs (24 to 59 atoms): 16 to 493 s each on 16 vCPUs (Intel Xeon)."]}